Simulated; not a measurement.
{"series": "N going under NiAl(110)", "what_changes": "the coverage", "about": "These values are gathered from the members' own records, and the series may have further members that aren't given here. A pair of members is compared in the methods that have both. The methods disagree on it if two put it in opposite orders, each by more than any stated margin, and it's otherwise too close to tell if one is within that margin. Signs are counted likewise. A percentage is null where the mean size is within the margin. Agreement between methods doesn't show that they're right.", "quantities": [{"quantity": "the shallow state's energy over that on the face, in eV"}, {"quantity": "the deep state's energy over that on the face, in eV"}, {"quantity": "the barrier from the shallow state to the deep state, in eV", "methods_and_checks": ["Plane-wave PAW DFT in VASP 6.6.1, with its usual datasets at 450 eV. rev-vdW-DF2 made the structures, from the proposals of the learned potential PET-MAD. RPBE, BEEF-vdW and r²SCAN+rVV10 are single points on those, with all lengths scaled to each one's own lattice. The face is an ideal one, in a small cell with no other defect, and energies are electronic unless they say otherwise. The shallow zone is the first 2 to 3 Å under the face, and the deep one the next as many. The values are for one atom going under, while any others stay on the face. Our check against measurements, mostly quoted ones, had only lone atoms in pure metals, with no halogen and only two on a lattice site. It added the interstitials' zero-point energies. For the deepest H's energy against the enthalpy of solution in the bulk, in 14 cases (H), rev-vdW-DF2 was off by a mean 0.11 eV (24% of their mean size), and by 21% in the changes between them, which met our mark. The first figure is 42% in RPBE, 52% in BEEF-vdW and 23% in r²SCAN+rVV10. For the face's state against the deepest, beside the enthalpy of segregation, in 15 cases (C, S, Si and H), rev-vdW-DF2 was off by a mean 0.29 eV (23% of their mean size), and by 56% in the changes between them, which missed our mark. The first figure is 25% in RPBE, 25% in BEEF-vdW and 30% in r²SCAN+rVV10. Those on a lattice site were off by 0.70 eV (50%) and 0.75 eV (79%), against measurements that we had marked beforehand as weak. For the barriers against measured ones, most of which are of diffusion in the bulk and were set beside the inner hop's, in 15 cases (C, H, N and O), rev-vdW-DF2 was off by a mean 0.24 eV (18% of their mean size), and by 34% in the changes between them, which missed our mark. The first figure is 17% in RPBE, 19% in BEEF-vdW and 19% in r²SCAN+rVV10."], "members": [{"member": "1.4 on each nm²", "rev-vdW-DF2": 0.99, "RPBE": 0.92, "BEEF-vdW": 0.98, "r²SCAN+rVV10": 1.17}, {"member": "5.7 on each nm²", "rev-vdW-DF2": 0.07, "RPBE": 0.09, "BEEF-vdW": 0.09, "r²SCAN+rVV10": 0.08}, {"member": "10.0 on each nm²", "note": "The layer has rebuilt the face, with one of the film's atoms 2.2 Å off its clean site. The film's sites are counted from that form, and other such forms may be lower. The state on the face isn't the lowest that was found. A structure with one of the film's atoms moved by over 1.5 Å lies 1.85 eV lower, in rev-vdW-DF2 on the structures' mesh, and such structures weren't sought for themselves.", "rev-vdW-DF2": 0.38, "RPBE": 0.32, "BEEF-vdW": 0.36, "r²SCAN+rVV10": 0.4}], "agreement": {"margin": 0.05, "all methods": {"on_each_member's_sign": {"agree": 3, "disagree": 0}, "on_each_pair's_order": {"agree": 3, "disagree": 0}}, "RPBE against rev-vdW-DF2": {"on_each_member's_sign": {"agree": 3, "disagree": 0}, "on_each_pair's_order": {"agree": 3, "disagree": 0}, "mean_difference": -0.0367, "mean_absolute_difference_as_percent_of_the_mean_size": 10.4, "mean_absolute_difference_in_changes_between_members_as_percent_of_their_mean_size": 9.8}, "BEEF-vdW against rev-vdW-DF2": {"on_each_member's_sign": {"agree": 3, "disagree": 0}, "on_each_pair's_order": {"agree": 3, "disagree": 0}, "mean_difference": -0.00333, "mean_absolute_difference_as_percent_of_the_mean_size": 3.5, "mean_absolute_difference_in_changes_between_members_as_percent_of_their_mean_size": 4.3}, "r²SCAN+rVV10 against rev-vdW-DF2": {"on_each_member's_sign": {"agree": 3, "disagree": 0}, "on_each_pair's_order": {"agree": 3, "disagree": 0}, "mean_difference": 0.07, "mean_absolute_difference_as_percent_of_the_mean_size": 14.6, "mean_absolute_difference_in_changes_between_members_as_percent_of_their_mean_size": 18.5}}}, {"quantity": "the barrier from the face to the shallow state, in eV"}]}